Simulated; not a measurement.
{"formula": "LaCoF7", "space_group": "P2_1/c", "property": "band gap and magnetic moments under pressure", "method": {"name": "r²SCAN+U (U = 2.3 eV on Co), from cells of slightly less and more volume with the shape and atoms relaxed, at 0 K", "program": "dft", "known_error": "In our tests of r²SCAN on nine mostly stiff crystals without moments, the gap's dE/d ln V was on average 1.0 eV from the measured one and its dE/dP 7 meV per GPa, though a soft crystal's error per GPa can be many times that, and those tests say nothing of a magnet's slopes."}, "notes": ["The remaining notes are on the crystal's structure and ground state.", "In our tests on five chlorides and bromides, the gap in r²SCAN with a U was up to 1.5 eV too narrow. We have tested no fluoride, whose gap may be several eV too narrow.", "r²SCAN+U can choose the wrong magnetic order, or give one to a crystal that really has none."], "caution": "Some of these results are doubtful; see the notes after them.", "structure": {"cell": {"a": 9.088, "b": 5.31, "c": 12.185, "beta": 119.12}, "sites": [["La", "4e", 0.1911, 0.2363, 0.2614], ["Co", "4e", 0.2775, 0.7428, 0.0418], ["F", "4e", 0.041, 0.6392, 0.7223], ["F", "4e", 0.0536, 0.7368, 0.9552], ["F", "4e", 0.2702, 0.5678, 0.1646], ["F", "4e", 0.2706, 0.0248, 0.1183], ["F", "4e", 0.2863, 0.0412, 0.4667], ["F", "4e", 0.2896, 0.5801, 0.4221], ["F", "4e", 0.5014, 0.7364, 0.1318]], "relaxed_in": "r²SCAN+U (U = 2.3 eV on Co)", "starting_structure": "a guess, made by putting other elements into another crystal's structure, and relaxing or resizing it with learned potentials"}, "values": {"gap_slope_with_pressure_meV_per_GPa": 2.9, "gap_slope_with_log_volume_eV": -0.11, "least_direct_gap_slope_with_log_volume_eV": -0.11, "log_moment_slope_with_log_volume": 0.22, "hydrostatic_bulk_modulus_GPa": 36.5}, "ground_state": {"method": "r²SCAN+U", "program": "dft", "energy_above_hull_meV_per_atom": 0, "band_gap_eV": 2.16, "magnetic_order": "antiferromagnetic", "kind_of_order_is_decided_in_this_method": false}, "notes_on_the_results": {"notes": ["With 2% less and more volume (steps of 0.02 in ln V), and the shape and atoms relaxed, in the same magnetic order, the pressure changes by +0.72 and −0.74 GPa, which is a bulk modulus of 36.5 GPa. Each 1% of volume changes a by 0.02%, b by 0.94% and c by −0.09%, and the angles too.", "The r²SCAN+U gap changes by +1 meV when squeezed and by −3 meV when stretched, so dE/d ln V is −0.11 eV and dE/dP is 2.9 meV per GPa. The two sides differ, so that slope is rough.", "The gap stays direct, so the least direct gap has nearly the same slope.", "The integral of the spin density's size, which is 0.14 μB per atom, changes by −0.45% when squeezed and by +0.44% when stretched, so d ln m/d ln V is 0.22.", "A slope of under 1 eV in the volume is within the method's error, so even its sign is unsure.", "The remaining notes are on the crystal's structure and ground state.", "The magnetic order is undecided, since the lowest states are too close to rank with confidence.", "The gap depends on the order: in r²SCAN+U and on the same k-points, another state, with a net moment of 0.5 μB per formula unit, has a gap that is 0.11 eV narrower."]}, "run_times": {"this_property": ["r²SCAN+U relaxation in a fixed cell, 9 runs (36 atoms, 72 k-points, spin-polarised): from 3.5 min (4 steps) to 7.7 min (5 steps) on 16 vCPUs (Intel Xeon), summing to 46 min.", "r²SCAN+U single point with band energies, 3 runs (36 atoms, 72 k-points, bands at 35 k-points, spin-polarised): 89 s to 2.2 min each on 16 vCPUs (Intel Xeon), summing to 5.6 min.", "Together these used 14 vCPU-hours."]}}